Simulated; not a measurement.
{"formula": "ScZnGaSn", "space_group": "Pmmm", "property": "Bader charges", "method": {"name": "r²SCAN, with Bader's analysis of the density", "program": "our DFT code", "known_error": "In our tests on over 100 crystals, our DFT code's and VASP's mean charges of an element differed by 0.01 e in the median, and by about 0.3 e at most, in perchlorates, where our DFT code's match a calculation with all the electrons."}, "notes": ["A Bader charge is not an oxidation state: in a salt it's usually smaller, and in an alloy it also counts how the atoms share the space.", "Our own script averages the atoms' charges, and gives any maximum of the density on a bond between two like atoms of a non-metal or metalloid to those atoms.", "Electrons between the atoms, as in an electride, count as an atom's unless the density has a maximum there.", "The values leave out spin–orbit coupling.", "The remaining notes are on the crystal's structure and ground state.", "r²SCAN puts grey tin, the reference for Sn, about 0.1 eV per atom too far below white tin, the metal (against the real difference in Mehl et al., arXiv:2010.07168). So a metal's formation energy can be about 0.1 eV too high for each Sn atom, as our fit to measured intermetallics also finds, with a wide scatter. That changes its energy above the hull only where elemental Sn is a competing phase."], "structure": {"cell": {"a": 4.138, "b": 4.179, "c": 4.331}, "sites": [["Sc", "1a", 0, 0, 0], ["Zn", "1g", 0, 0.5, 0.5], ["Ga", "1f", 0.5, 0.5, 0], ["Sn", "1d", 0.5, 0, 0.5]], "relaxed_in": "r²SCAN", "starting_structure": "a calculated one from the Alexandria database"}, "values": {"mean_charges_e": {"Sc": 1.41, "Zn": -0.25, "Ga": -0.55, "Sn": -0.62}, "mean_basin_volumes_Å3": {"Sc": 11.8, "Zn": 17.5, "Ga": 20.5, "Sn": 25.1}}, "ground_state": {"method": "r²SCAN", "program": "our DFT code", "energy_above_hull_meV_per_atom": 76, "magnetic_order": "none"}, "run_times": {"this_property": ["Our DFT code, r²SCAN single point with Bader charges (4 atoms, 2,904 k-points): 31 s on 4 vCPUs (AMD EPYC)."]}}